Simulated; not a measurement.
{"formula": "Ni3SiB", "space_group": "C2/m", "property": "orbital make-up of the electronic states", "method": {"name": "r²SCAN, with Löwdin's projections of the states", "program": "our DFT code", "known_error": "In our tests on 61 crystals, our DFT code and VASP agreed within 0.05 eV on a centre and 1 point on a share nine times in ten, but another choice of orbitals often changes a share by 10 to 60% of itself, and typically moves a centre by 0.1 eV, or by 0.3 for an early metal's d and 0.7 for a metal's p."}, "notes": ["Our DFT code projects the states on free atoms' orbitals, made orthogonal by Löwdin's method, and our own script averages over energy, so counts and shares are approximate.", "A shell's centre is the mean energy of the middle 80% of its filled states, over all its element's atoms, and its marks are the means around their 10% and 90% points. Its count includes its share of the bonds, so a formally empty shell has one too.", "Energies are from the Fermi level, and states are counted down to −12 eV, or −17 for Si 3p and B 2p. A shell may have gaps between its marks, so its centre is a mean and needn't be a level. Weight in a distant band can pull a mark far out, and the centre too.", "Densities of states are of both spins, and are converged to about 5%, except beside narrow peaks and in dips. Those at the Fermi level are averaged over about 0.1 eV, so beside a steep edge they take in its tail.", "The rest of the states lies in shells that aren't named, such as most elements' outer s, or in no orbital, as between the atoms. Most metals' empty p shells aren't projected on, so their neighbours' counts and shares take in part of that weight."], "values": {"filled_shells": {"Ni 3d": {"electrons_per_atom": 8.8, "centre_eV": -2.72, "lower_mark_eV": -4.9, "upper_mark_eV": -1.2}, "Si 3p": {"electrons_per_atom": 3.0, "centre_eV": -5.4, "lower_mark_eV": -9.3, "upper_mark_eV": -2.0}, "B 2p": {"electrons_per_atom": 2.8, "centre_eV": -6.03, "lower_mark_eV": -10.5, "upper_mark_eV": -2.3}}, "states_at_the_fermi_level_per_eV_per_atom": 0.28, "mean_states_per_eV_per_atom_in_ranges_from_the_fermi_level": {"−1.5 to 0 eV": 0.67, "−0.3 to 0 eV": 0.24, "0 to 0.3 eV": 0.34, "0 to 1.5 eV": 0.34}, "shares_at_the_fermi_level_percent": {"Ni 3d": 66, "B 2p": 12, "Si 3p": 10, "the rest": 12}, "states_at_the_fermi_level_per_eV_per_atom_of_its_element": {"Ni 3d": 0.3, "Si 3p": 0.15, "B 2p": 0.17}}, "structure": {"cell": {"a": 11.554, "b": 2.818, "c": 6.052, "beta": 95.5}, "sites": [["Ni", "4i", 0.0532, 0, 0.2063], ["Ni", "4i", 0.2543, 0, 0.8018], ["Ni", "4i", 0.3941, 0, 0.4473], ["Si", "4i", 0.4009, 0, 0.0806], ["B", "4i", 0.2089, 0, 0.4395]], "relaxed_in": "r²SCAN", "starting_structure": "a calculated one from the Alexandria database"}, "ground_state": {"method": "r²SCAN", "program": "our DFT code", "energy_above_hull_meV_per_atom": 65, "magnetic_order": "none"}, "notes_on_the_results": {"notes": ["Within 1.5 eV of the Fermi level the density of states, per eV and atom and averaged over about 0.1 eV, is highest (1.70) at the lower end of that range. Within 1.5 eV of the Fermi level it is lowest (0.23) at −0.25 eV."]}, "run_times": {"this_property": ["Our DFT code, r²SCAN single point with density of states (10 atoms, 1,014 k-points, 6,336-point k-mesh for the density of states): 65 s on 16 vCPUs (AMD EPYC)."]}}